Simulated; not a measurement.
{"formula": "YCu3Mn4O12", "space_group": "Im-3", "property": "magnetic moments under pressure", "method": {"name": "r²SCAN+U (U = 1.7 eV on Mn), from cells of slightly less and more volume with the shape and atoms relaxed, at 0 K", "program": "dft", "known_error": "In our tests of r²SCAN on three strongly magnetic metals, the net moment's fall with pressure was within 12% of the measured one in two of them, but three times too small in YFe₂, and in 29 crystals whose d ln m/d ln V was 1 or more, another meta-GGA found no magnetic order in half, and typically differed by a factor of two in the rest."}, "notes": ["The remaining notes are on the crystal's structure and ground state.", "r²SCAN binds monovalent Cu in oxides too weakly against divalent Cu and the metal, by about 0.1 eV for each Cu atom in our test against measurement. So it makes Cu₂O unstable against CuO and Cu, though the real one is stable.", "r²SCAN+U can choose the wrong magnetic order, or give one to a crystal that really has none."], "caution": "The crystal's structure or ground state is in some doubt; see the notes after the results.", "values": {"log_moment_slope_with_log_volume": 0.75, "hydrostatic_bulk_modulus_GPa": 220}, "structure": {"cell": {"a": 7.256}, "sites": [["Y", "2a", 0, 0, 0], ["Cu", "6b", 0, 0.5, 0.5], ["Mn", "8c", 0.25, 0.25, 0.25], ["O", "24g", 0, 0.1772, 0.298]], "relaxed_in": "r²SCAN+U (U = 1.7 eV on Mn)", "starting_structure": "a calculated one from the Materials Project"}, "ground_state": {"method": "r²SCAN+U", "program": "dft", "energy_above_hull_meV_per_atom": 11, "magnetic_order": "ferrimagnetic"}, "notes_on_the_results": {"notes": ["With 2% less and more volume (steps of 0.02 in ln V), and the shape and atoms relaxed, in the same magnetic order, the pressure changes by +4.61 and −4.18 GPa, which is a bulk modulus of 220 GPa.", "The integral of the spin density's size, which is 0.85 μB per atom, changes by −1.44% when squeezed and by +1.54% when stretched, so d ln m/d ln V is 0.75. The net moment doesn't change.", "The remaining notes are on the crystal's structure and ground state.", "The crystal's relaxation began in space group Immm with 20 atoms in the primitive cell, and ended within 0.03 Å of the higher symmetry of space group Im-3.", "The crystal comes out as a metal with its U, which suits insulators: a U favours moments, and an order of charges or orbitals that would open a gap can be missed."]}, "run_times": {"this_property": ["r²SCAN+U relaxation in a fixed cell, 6 runs (20 atoms, 500 k-points, spin-polarised): from 35 s (1 step) to 52 s (3 steps) on 16 vCPUs (AMD EPYC), summing to 4.3 min."]}}